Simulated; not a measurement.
{"formula": "Sm2Ti2O5S2", "space_group": "I4/mmm", "property": "point defect", "of": {"defect": "O on S's site"}, "method": {"name": "r²SCAN supercell at one k-point, searched from several starting structures in PBEsol, corrected for its size, and set against HSE06's band edges", "program": "VASP 6.6.1, with our DFT code for the band edges and the permittivity, and pydefect 0.10.1 for the correction", "known_error": "This sort of defect wasn't checked systematically, but donors' levels deeper than 0.1 eV were 0.4 eV from measured ones on average, and anion vacancies' 0.6 eV, and localised holes were up to 0.8 eV too deep; formation energies were 0.5 eV off for Schottky and Frenkel pairs, nearly all in halides, and a like calculation of neutral oxygen vacancies was 0.8 eV off."}, "notes": ["Charges from +2 to −2 were calculated, in a supercell of 99 atoms whose images lie 11.4 Å apart. There, at one mean-value k-point, away from Γ, VASP relaxed 16 defect structures with PBEsol, and then, with r²SCAN, the best at each charge that the defect held. A relaxation stops, often at its first step in the second functional, once it is predicted to gain under 4 meV more in the first or 8 meV in the second, and that gain is counted. One that runs out of steps may have up to 50 meV left. The size correction (after Kumagai and Oba) uses a static permittivity of 24 to 59 by axis.", "Aligned by the mean electrostatic potential, HSE06's valence-band top lies 0.36 eV below r²SCAN's, and its conduction-band bottom 0.46 eV above r²SCAN's, whose gap is 1.15 eV with the supercell's settings. The 4f electrons of Sm are held in the core, so any band edge, level or trapping that they would bring is left out. Unless it is said below, a deep level stays put while those edges move, so its depth changes by that edge's shift.", "The competing phases have Sm only as trivalent, so a real phase with another valence could raise the defect's least cost.", "O₂ is taken as no richer than at 1000 K and 1 bar, and all else is at 0 K.", "The remaining notes are on the crystal's structure and ground state.", "Sm is calculated as trivalent, with its 4f electrons held in the core, so their moment and levels are left out. Its PAW file is pslibrary's, regenerated with an added f projector that was set by agreement with VASP.", "Sm's empty 4f level may really lie below the conduction band, and narrow the gap.", "The gap in r²SCAN is typically 20 to 30% too narrow, by our tests."], "caution": "Some of these results are doubtful; see the notes after them.", "values": {"host_band_gap_eV": 1.98, "stable_charges": [1, 0], "transition_levels": [{"charges": "+1/0", "above_valence_band_eV": 0.02, "below_conduction_band_eV": 1.95}], "formation_energy_with_fermi_level_at_valence_band_top_eV": {"+1": 0.7, "0": 0.73}, "formation_energy_with_fermi_level_in_mid_gap_eV": 0.73, "growth_for_these_energies": {"favours_the_defect": "most", "chemical_potentials_from_elements_at_0_K_eV": {"O": -2.41, "S": 0.0}, "in_equilibrium_with": ["solid Sm₂Ti₂O₇ (structure by analogy)"]}, "opposite_growth": {"chemical_potentials_from_elements_at_0_K_eV": {"O": -3.04, "S": -0.22}, "in_equilibrium_with": ["solid Sm₂S₃ from the Materials Project", "solid TiS₂ from the Materials Project"], "adds_to_formation_energy_eV": 0.41}, "unpaired_electrons": {"+1": 1, "0": 0}}, "structure": {"cell": {"a": 3.816, "c": 23.136}, "sites": [["Sm", "4e", 0, 0, 0.3344], ["Ti", "4e", 0, 0, 0.0776], ["O", "2a", 0, 0, 0], ["O", "8g", 0, 0.5, 0.0972], ["S", "4e", 0, 0, 0.2038]], "relaxed_in": "r²SCAN", "starting_structure": "a measured one from the Crystallography Open Database"}, "ground_state": {"method": "r²SCAN", "program": "our DFT code", "energy_above_hull_meV_per_atom": 0, "magnetic_order_without_4f_moments": "none"}, "notes_on_the_results": {"notes": ["At the level (+1/0) the hole is localised on a pair of S that were 3.40 Å apart, though it is at the point of spreading. Its energy is taken from the orbital that it empties, in the distorted cell with that orbital filled, since r²SCAN would spread it out, and moves with the valence-band top from r²SCAN to HSE06.", "At a charge of 0, it has 1 Ti at 2.08 Å, 4 Sm at 2.62 Å and 4 O at 2.64 Å, where S had 5 Sm at 2.84 to 3.02 Å, 1 Ti at 2.92 Å, 4 O at 3.12 Å and 4 S at 3.44 Å (of which 1 Sm is now 3.85 Å away and 4 S are now 3.84 Å away), and lies 0.7 Å off the site. At a charge of +1 the defect has the localised hole. It is shared by two S, which close from 3.40 to 2.93 Å and hold 30% of its orbital each.", "These further numbers aren't settled. The distortion that traps the hole costs 0.88 eV, so that its light would peak at 1.07 eV.", "With the Fermi level at the valence-band top, the formation energy is 3.92 eV at a charge of +2. By these runs that charge is never stable, and in a larger cell the defect may not keep it.", "The level (+1/0) lies so near the valence-band top that the charge +1 may not be stable. An electron that might trap itself beside it wasn't sought. Only the nearest neighbours are listed, so longer bonds may be left out."]}, "run_times": {"this_property": ["Our DFT code, r²SCAN single point (11 atoms, 49 k-points): 6 s on 4 vCPUs (AMD EPYC).", "Our DFT code, HSE06 single point with band energies (11 atoms, 147 k-points, bands at 1 k-point): 1.9 min on 16 vCPUs (AMD EPYC).", "Our DFT code, r²SCAN single point with band energies (11 atoms, 144 k-points, bands at 4 k-points): 11 s on 4 vCPUs (AMD EPYC).", "Our DFT code, r²SCAN DFPT Γ-point phonons, permittivity and Born charges with their ground state (11 atoms, 128 k-points, 512-point k-mesh for the field's response in a reduced basis, 1,536-point k-mesh for the sum of the electric susceptibility): 7.8 min on 16 vCPUs (AMD EPYC).", "pydefect, finite-size charge corrections, 20 runs: 2 to 6 s each on 4 vCPUs, summing to 50 s.", "Its runs, timed or not, include those on the perfect crystal, and any on an element, but not those behind its hull of competing phases."]}}